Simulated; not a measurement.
{"formula": "Al2W3O12", "space_group": "Pbcn", "property": "relaxed structure and ground state", "method": {"name": "BEEF-vdW", "program": "VASP 6.6.1", "in_general": "The crystal is relaxed with density functional theory in VASP, a plane-wave PAW code, using BEEF-vdW, a nonlocal van der Waals functional that was trained on molecules, solids and surfaces, with spin. DFT starts from a learned potential's guess (PET-MAD or PET-OMat) where that lies near the starting structure, and from the starting structure too where the guess goes far. A few collinear magnetic orders are tried wherever a moment survives, and the relaxation keeps the starting symmetry unless such an order lowers it. All this is at 0 K, for perfectly ordered crystals, without zero-point energy, spin–orbit coupling or a Hubbard U. VASP gives the energies, forces and stresses, and our own optimiser moves the atoms and the cell, with the stress corrected for the finite cutoff."}, "values": {"volume_Å3_per_atom": 16.02, "density_g_per_cm3": 4.86, "formation_energy_eV_per_atom": -2.447, "band_gap_eV": 4.5, "least_direct_gap_eV": 4.55, "magnetic_order": "none"}, "structure": {"cell": {"a": 12.796, "b": 9.186, "c": 9.267}, "sites": [["Al", "8d", 0.1194, 0.2503, 0.0337], ["W", "4c", 0, 0.5266, 0.25], ["W", "8d", 0.1446, 0.1053, 0.3836], ["O", "8d", 0.0217, 0.1825, 0.4312], ["O", "8d", 0.0677, 0.3625, 0.8769], ["O", "8d", 0.093, 0.4133, 0.16], ["O", "8d", 0.1404, 0.0872, 0.9102], ["O", "8d", 0.1674, 0.1404, 0.1964], ["O", "8d", 0.2439, 0.1842, 0.4941]], "relaxed_in": "BEEF-vdW", "starting_structure": "a calculated one from the Materials Project", "before_relaxation": {"space_group": "Pbcn", "cell": {"a": 12.608, "b": 9.087, "c": 9.165}, "sites": [["Al", "8d", 0.1197, 0.2502, 0.035], ["W", "4c", 0, 0.524, 0.25], ["W", "8d", 0.1449, 0.1025, 0.3806], ["O", "8d", 0.02, 0.1808, 0.4262], ["O", "8d", 0.0644, 0.365, 0.8827], ["O", "8d", 0.0966, 0.4091, 0.1653], ["O", "8d", 0.14, 0.0914, 0.9075], ["O", "8d", 0.1708, 0.1366, 0.1924], ["O", "8d", 0.2445, 0.1818, 0.4933]]}}, "notes_on_the_results": {"notes": ["Relaxed Al₂W₃O₁₂: space group Pbcn, 68 atoms in the primitive cell, 16.02 Å³ per atom, 4.86 g/cm³", "Neighbours: Al has 6 O at 1.89 to 1.94 Å [AlO₆ octahedron]. W1 and W2 have 4 O at 1.78 to 1.79 Å [WO₄ tetrahedron]. O1, O2, O3, O4, O5 and O6 have 1 W at 1.78 to 1.79 Å and 1 Al at 1.89 to 1.94 Å (W–O–Al 144 to 173°). The shortest Al–W distance is 3.52 Å.", "Formation energy: −2.447 eV per atom, from fcc Al (space group Fm-3m), bcc W (space group Im-3m) and O₂ molecules.", "Magnetism: no moments survive from a start with parallel spins.", "Band gap (BEEF-vdW): 4.50 eV, indirect, from Γ to a point near k = (0, 0.42, 0). At their nearest, the two edges' k-points lie 0.29 Å⁻¹ apart. The least direct gap is 4.55 eV, at Γ. Here k is in the reciprocal axes of the conventional cell."]}, "run_times": {"this_calculation": ["The learned potential PET-MAD, first guess at the structure, which DFT may not use (68 atoms): 32 s on 4 vCPUs (AMD EPYC).", "VASP, BEEF-vdW single point, 2 runs (68 atoms): 17 min (4 k-points, spin-polarised, light settings) and 38 min (24 k-points) on 32 vCPUs (Intel Xeon).", "The learned potential PET-OMat, finite-difference Hessian to precondition DFT's relaxation (68 atoms): 26 s on 4 vCPUs (AMD EPYC).", "VASP, BEEF-vdW relaxation (68 atoms, 4 k-points, 5 steps): 61 min on 32 vCPUs (Intel Xeon).", "VASP, BEEF-vdW single point with band energies (68 atoms, 8 k-points, bands at 63 k-points): 1.9 h on 32 vCPUs (Intel Xeon).", "Together these used 122 vCPU-hours."]}}